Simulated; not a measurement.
{"formula": "C6H13O3PSe", "space_group": "Cc", "property": "refractive index and optical absorption", "method": {"name": "r²SCAN+rVV10 by independent particles, moved to HSE06's gap, without excitons, local fields, phonons or spin–orbit coupling", "program": "dft", "known_error": "In our tests on three crystals of molecules or rare-gas atoms the refractive index was 6 to 9% too high, partly because their relaxed cells are denser than the measured ones."}, "notes": ["The onsets rest on HSE06's gap, which is too narrow in such crystals, and leave out excitons, which lower a real edge and so take back much of that error, or reverse it. In our two tests, that gap lay 0.3 and 0.4 eV above the measured edge of absorption.", "Coordinates of k are in the reciprocal axes of the conventional cell.", "The remaining notes are on the crystal's structure and ground state.", "In a crystal of molecules, the gap in r²SCAN+rVV10 was typically 35 to 45% narrower than by G₀W₀ in our tests."], "caution": "Some of these results are doubtful; see the notes after them.", "values": {"refractive_index_at_long_wavelengths": 1.63, "electronic_permittivity": 2.65, "refractive_index_at_589_nm": 1.65, "refractive_index_at_589_nm_by_polarisation": {"along b": 1.63, "at 27° from c": 1.65, "at 38° from a": 1.66}, "birefringence_at_long_wavelengths": 0.029, "birefringence_at_589_nm": 0.031, "abbe_number": 50, "onset_of_direct_absorption_at_1_per_μm_eV": 5.59, "onset_above_band_gap_eV": 0.14, "onset_of_direct_absorption_at_10_per_μm_eV": 6.85, "direct_absorption_at_589_nm_per_μm": 0, "efficiency_of_an_ideal_solar_cell_0.5_μm_thick_by_direct_absorption_percent": 0.0}, "structure": {"cell": {"a": 9.184, "b": 9.3, "c": 11.185, "beta": 100.69}, "sites": [["C", "4a", 0, 0.0193, 0], ["C", "4a", 0.0265, 0.4646, 0.275], ["C", "4a", 0.0897, 0.0627, 0.607], ["C", "4a", 0.1027, 0.1189, 0.9459], ["C", "4a", 0.3751, 0.3963, 0.5413], ["C", "4a", 0.437, 0.4111, 0.9007], ["H", "4a", 0.0252, 0.1522, 0.3729], ["H", "4a", 0.0183, 0.127, 0.6536], ["H", "4a", 0.0528, 0.4449, 0.8367], ["H", "4a", 0.039, 0.1865, 0.8755], ["H", "4a", 0.1245, 0.3994, 0.2729], ["H", "4a", 0.1728, 0.1322, 0.5777], ["H", "4a", 0.1845, 0.0571, 0.9078], ["H", "4a", 0.3009, 0.4704, 0.5765], ["H", "4a", 0.3119, 0.3368, 0.4648], ["H", "4a", 0.3594, 0.3387, 0.9334], ["H", "4a", 0.3777, 0.468, 0.821], ["H", "4a", 0.4182, 0.3195, 0.613], ["H", "4a", 0.4382, 0.1005, 0.7996], ["P", "4a", 0.2716, 0.1537, 0.1587], ["O", "4a", 0.1662, 0.0358, 0.1995], ["O", "4a", 0.1822, 0.2189, 0.0364], ["O", "4a", 0.3138, 0.2632, 0.2536], ["Se", "4a", 0.4627, 0.0364, 0.1079]], "relaxed_in": "r²SCAN+rVV10", "starting_structure": "a measured one from the Crystallography Open Database"}, "ground_state": {"method": "r²SCAN+rVV10", "program": "dft", "energy_above_hull_meV_per_atom": 116, "magnetic_order": "none"}, "notes_on_the_results": {"notes": ["Every transition is moved up by 0.93 eV, which makes the least direct gap 5.46 eV, as in HSE06. That is also its band gap, to within 0.02 eV.", "The transition across r²SCAN+rVV10's least direct gap, at a point near k = (0.21, 0, −0.13), is weak: its Kane energy 2|p|²/m is 0.02 eV, as a mean over polarisations. The first transition at that point whose mean Kane energy is 1 eV or more lies 1.38 eV higher.", "Some polarisation reaches 1 per μm at 5.53 eV, but from 6.03 to 6.40 eV none does, and only at 6.74 eV do they all. The first polarisation lies at 5° from c and the last along c, 4° apart. In between, the strongest absorption falls back to 0.00 per μm, at 6.22 eV.", "Up to 12 eV, the mean ε₂, smoothed by 0.1 eV, has peaks of 1.9 at 7.3 eV, 2.2 at 7.9 eV and 3.1 at 10.0 eV.", "A weaker band lies below the main absorption, and the onset at 1 per μm may be either's."]}, "run_times": {"this_property": ["HSE06 single point with band energies (48 atoms, 12 k-points, bands at 5 k-points): 35 s on 16 vCPUs (AMD EPYC).", "r²SCAN+rVV10 single point with independent-particle optics (48 atoms, 36 k-points, 18-point k-mesh for the optics, 191 bands, k·p interpolation between the k-points): 36 s on 16 vCPUs (AMD EPYC).", "r²SCAN+rVV10 single point with independent-particle optics (48 atoms, 36 k-points, 1 k-point for the optics, 78 empty bands): 30 s on 16 vCPUs (AMD EPYC).", "Together these used 27 vCPU-minutes."]}}